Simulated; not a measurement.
{"formula": "InCr2V2Te8", "space_group": "Imm2", "property": "orbital make-up of the electronic states", "method": {"name": "r²SCAN+rVV10, with Löwdin's projections of the states", "program": "our DFT code", "known_error": "In our tests on 61 crystals, our DFT code and VASP agreed within 0.05 eV on a centre and 1 point on a share nine times in ten, but another choice of orbitals often changes a share by 10 to 60% of itself, and typically moves a centre by 0.1 eV, or by 0.3 for an early metal's d and 0.7 for a metal's p."}, "notes": ["Our DFT code projects the states on free atoms' orbitals, made orthogonal by Löwdin's method, and our own script averages over energy, so counts and shares are approximate.", "A shell's centre is the mean energy of the middle 80% of its filled states, over all its element's atoms, and its marks are the means around their 10% and 90% points. Its count includes its share of the bonds, so a formally empty shell has one too.", "Energies are from the Fermi level, and states are counted down to −17 eV. A shell may have gaps between its marks, so its centre is a mean and needn't be a level. Weight in a distant band can pull a mark far out, and the centre too.", "Densities of states are of both spins, and are converged to about 5%, except beside narrow peaks and in dips. Those at the Fermi level are averaged over about 0.1 eV, so beside a steep edge they take in its tail.", "The rest of the states lies in shells that aren't named, such as most elements' outer s, or in no orbital, as between the atoms. Most metals' empty p shells aren't projected on, so their neighbours' counts and shares take in part of that weight.", "These states are calculated without spin–orbit coupling, which would split In 5p and Te 5p.", "The remaining notes are on the crystal's structure and ground state.", "r²SCAN+rVV10 can give a metal moments that are too large, or that the real one lacks, and can choose the wrong order."], "caution": "The crystal's structure or ground state is in some doubt; see the notes after the results.", "values": {"filled_shells": {"In 5s": {"electrons_per_atom": 1.1, "centre_eV": -6.6, "lower_mark_eV": -11.9, "upper_mark_eV": -2.9}, "In 5p": {"electrons_per_atom": 1.8, "centre_eV": null, "lower_mark_eV": null, "upper_mark_eV": -1.1}, "Cr 3d": {"electrons_per_atom": 4.9, "centre_eV": -2.13, "lower_mark_eV": -4.0, "upper_mark_eV": -1.1}, "V 3d": {"electrons_per_atom": 3.8, "centre_eV": -1.51, "lower_mark_eV": -3.7, "upper_mark_eV": -0.3}, "Te 5s": {"electrons_per_atom": 1.8, "centre_eV": -11.1, "lower_mark_eV": -12.2, "upper_mark_eV": -8.3}, "Te 5p": {"electrons_per_atom": 4.4, "centre_eV": -2.7, "lower_mark_eV": -4.8, "upper_mark_eV": -1.0}}, "states_at_the_fermi_level_per_eV_per_atom": 0.18, "mean_states_per_eV_per_atom_in_ranges_from_the_fermi_level": {"−1.5 to 0 eV": 0.73, "−0.3 to 0 eV": 0.28, "0 to 0.3 eV": 0.25, "0 to 1.5 eV": 0.34}, "shares_at_the_fermi_level_percent": {"V 3d": 50, "Te 5p": 34, "Cr 3d": 8, "Te 5s": 3, "In 5p": 1, "In 5s": 1, "the rest": 3}, "states_at_the_fermi_level_per_eV_per_atom_of_its_element": {"In 5s": 0.017, "In 5p": 0.034, "Cr 3d": 0.091, "V 3d": 0.59, "Te 5s": 0.008, "Te 5p": 0.099}}, "structure": {"cell": {"a": 7.939, "b": 8.054, "c": 11.289}, "sites": [["In", "2a", 0, 0, 0], ["Cr", "4d", 0, 0.2338, 0.3741], ["V", "4c", 0.2156, 0, 0.6028], ["Te", "4c", 0.2438, 0, 0.3655], ["Te", "4c", 0.2752, 0, 0.8529], ["Te", "4d", 0, 0.254, 0.6165], ["Te", "4d", 0, 0.2867, 0.1314]], "relaxed_in": "r²SCAN+rVV10", "starting_structure": "a calculated one, made by putting other elements into a structure from the Materials Project or the Crystallography Open Database and relaxing it with the learned potential PET-OMat"}, "ground_state": {"method": "r²SCAN+rVV10", "program": "our DFT code", "energy_above_hull_meV_per_atom": 39, "magnetic_order": "ferromagnetic"}, "notes_on_the_results": {"notes": ["Part of In 5p lies far down, among the s bands, which pull its lower mark down to −11.6 eV, and can pull its centre too, which comes out at −5.14 eV, so neither is given as a value.", "Within 1.5 eV of the Fermi level the density of states, per eV and atom and averaged over about 0.1 eV, is highest (1.35) at −1.40 eV. Within 1.5 eV of the Fermi level it is lowest (0.18) at −0.05 eV.", "The remaining notes are on the crystal's structure and ground state.", "The ground state's bands, in r²SCAN+rVV10, touch or overlap only slightly, and that functional can close a real gap.", "Spin–orbit coupling takes the ground state's density of states at the Fermi level from 0.18 to 0.23 per eV per atom."]}, "run_times": {"this_property": ["Our DFT code, r²SCAN+rVV10 single point with density of states (13 atoms, 6×6×6 k-mesh, 10×10×10 k-mesh for the density of states, spin-polarised): 3.6 min on 16 vCPUs (AMD EPYC)."]}}